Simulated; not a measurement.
{"formula": "Ca3CdCl8", "space_group": "R-3m", "property": "electric field gradients and quadrupole couplings", "method": {"name": "r²SCAN+rVV10", "program": "dft", "known_error": "In our tests on 74 crystals, 83 quadrupole couplings of various elements lay typically 10% from the measured ones, and within 25% four times in five, though small ones can be far off."}, "notes": ["The gradients are for atoms at rest. Vzz is the tensor's principal value of largest size. A coupling is the size of eQVzz/h, for the isotope's tabulated quadrupole moment Q (Stone, IAEA, INDC(NDS)-0833, 2021). A site's number counts its element's sites in the structure's order.", "The remaining notes are on the crystal's structure and ground state.", "The gap of a halide in r²SCAN+rVV10 is typically 25 to 35% too narrow, by our tests."], "structure": {"cell": {"a": 8.059, "c": 17.075}, "sites": [["Ca", "9d", 0.5, 0, 0.5], ["Cd", "3b", 0, 0, 0.5], ["Cl", "6c", 0, 0, 0.2483], ["Cl", "18h", 0.1617, 0.8383, 0.5823]], "relaxed_in": "r²SCAN+rVV10", "starting_structure": "a calculated one from the Alexandria database"}, "values": {"sites": {"Ca": {"Vzz_1e21_V_per_m2": 1.52, "asymmetry": 0.08, "isotope": "43Ca", "quadrupole_coupling_size_MHz": 1.5, "highest_NQR_line_MHz": 0.322}, "Cd": {"Vzz_1e21_V_per_m2": 2.79, "asymmetry": 0.0}, "Cl1": {"Vzz_1e21_V_per_m2": -1.33, "asymmetry": 0.0, "Vzz_axis": "along c", "isotope": "35Cl", "quadrupole_coupling_size_MHz": 2.63, "highest_NQR_line_MHz": 1.31}, "Cl2": {"Vzz_1e21_V_per_m2": 4.87, "asymmetry": 0.36, "Vzz_axis": "at 12° to its shortest bond (to Cd)", "isotope": "35Cl", "quadrupole_coupling_size_MHz": 9.62, "highest_NQR_line_MHz": 4.91}}}, "ground_state": {"method": "r²SCAN+rVV10", "program": "dft", "energy_above_hull_meV_per_atom": 31, "magnetic_order": "none"}, "notes_on_the_results": {"notes": ["By Löwdin's projections, Cl1's p orbital along the axis of Vzz holds 1.86 electrons, and the two across it 1.83 each on average; Cl2's p orbital along the axis of Vzz holds 1.84 electrons, and the two across it 1.87 each on average. These counts move charge from anions to cations, so they compare only between sites with like neighbours, and to about 0.03 electron. In our tests an imbalance of under 0.2 electron followed the gradient poorly."]}, "run_times": {"this_property": ["r²SCAN+rVV10 single point with electric field gradients (12 atoms, 5×5×5 k-mesh): 11 s on 4 vCPUs (Intel Xeon).", "r²SCAN+rVV10 single point (12 atoms, 5×5×5 k-mesh): 15 s on 4 vCPUs (Intel Xeon).", "Together these used 1.7 vCPU-minutes."]}}